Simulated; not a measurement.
{"formula": "NaVTcS3", "space_group": "P-1", "property": "magnetic ordering temperature, exchange couplings and magnons", "method": {"name": "r²SCAN linear response, with a classical Monte Carlo", "program": "The DFT code and UppASD 6.0.2"}, "notes": ["These values belong to the calculated collinear order, which may well not be the real one, and another order would have others.", "The spins are turned slightly, with all the electrons free to relax, and the energy is mapped on E = −Σ J e·e over pairs of unit vectors, so a positive J favours parallel spins.", "The Curie–Weiss temperature is much rougher than an ordering temperature, and can have the wrong sign where couplings compete.", "A coupling's neighbours are the number of such pairs that an atom of its first site has, on average.", "The remaining notes are on the crystal's structure and ground state.", "r²SCAN can choose the wrong magnetic order, or give one to a crystal that really has none."], "caution": "Some of these results are doubtful; see the notes after them.", "values": {"neel_temperature_K": 155, "mean_field_temperature_K": 663, "curie_weiss_temperature_K": -302, "model_keeps_the_order": true, "magnon_bandwidth_meV": null, "mean_spins_with_what_they_induce_μB": {"V": 1.98, "Tc": 0.31}, "chief_couplings": [{"pair": "Tc–Tc", "distance_Å": 2.83, "neighbours": 1, "spins": "parallel", "J_meV": -1.3}, {"pair": "Tc–Tc", "distance_Å": 3.15, "neighbours": 1, "spins": "opposed", "J_meV": 0.13}, {"pair": "Tc–Tc", "distance_Å": 5.9, "neighbours": 1, "spins": "parallel", "J_meV": 5.7}, {"pair": "V–V", "distance_Å": 2.9, "neighbours": 1, "spins": "opposed", "J_meV": -84.4}, {"pair": "V–V", "distance_Å": 2.94, "neighbours": 1, "spins": "parallel", "J_meV": 43.0}, {"pair": "V–V", "distance_Å": 3.38, "neighbours": 2, "spins": "opposed", "J_meV": -18.9}, {"pair": "V–Tc", "distance_Å": 2.91, "neighbours": 1, "spins": "parallel", "J_meV": -4.1}, {"pair": "V–Tc", "distance_Å": 2.96, "neighbours": 1, "spins": "opposed", "J_meV": -1.4}, {"pair": "V–Tc", "distance_Å": 5.71, "neighbours": 1, "spins": "opposed", "J_meV": -2.8}, {"pair": "V–Tc", "distance_Å": 8.52, "neighbours": 1, "spins": "parallel", "J_meV": 1.2}, {"pair": "V–Tc", "distance_Å": 8.52, "neighbours": 3, "spins": "67% opposed", "J_meV": 0.0}]}, "structure": {"cell": {"a": 3.383, "b": 7.571, "c": 9.319, "alpha": 67.66, "beta": 88.92, "gamma": 89.79}, "sites": [["Na", "2i", 0.2344, 0.0073, 0.2199], ["V", "2i", 0.2399, 0.5705, 0.0945], ["Tc", "2i", 0.2857, 0.498, 0.6324], ["S", "2i", 0.2169, 0.2906, 0.5061], ["S", "2i", 0.2613, 0.2259, 0.8729], ["S", "2i", 0.2705, 0.6749, 0.8188]], "relaxed_in": "r²SCAN", "starting_structure": "a calculated one from the Alexandria database"}, "ground_state": {"method": "r²SCAN", "program": "dft", "energy_above_hull_meV_per_atom": 74, "magnetic_order": "antiferromagnetic", "kind_of_order_is_decided_in_this_method": null}, "notes_on_the_results": {"notes": ["In this calculation it is an insulator, with a gap of 0.27 eV. That is judged on a k-mesh, between whose points so narrow a gap may close.", "All of one atom's couplings add up to: V +176, Tc +13.6 meV. In such a sum each counts as positive where it favours this order. The model fades them out between 7 and 14 Å, and each sum is of the faded ones, though the chief couplings are given whole. In the model, parallel spins lie 71 meV per spin above this order, with the structure held.", "Cooled in UppASD, the model ends in another collinear order, 0.13 meV per spin below this order. That gain is only 0.3% of the cooled state's energy. In that state the V–V pairs at 6.31 Å that are parallel in this order have a mean cosine of −1.00, and the V–Tc pairs at 8.52 Å that are parallel in this order have a mean cosine of 0.00. It differs only in how its layers are stacked, so it counts as the same.", "In one direction its order has next to no stiffness, since its layers or chains are hardly coupled or since couplings cancel, and a lone layer or chain of such spins never quite orders. So the Monte Carlo's figure is only an estimate: the temperature at which the order spreads across the finite sample that was simulated, or across one of its layers. Whether and where the real crystal orders would depend on its anisotropy and on quantum fluctuations, which are left out.", "Since this order isn't stable in the model, it has no magnons.", "The response is on a k-mesh of 72 points, with a smearing of 0.05 eV.", "Moments on 4d and 5d elements, here Tc, often shrink when they're turned far, which this model leaves out.", "With the same couplings, quantum spins that all had one S would have mean-field and Curie–Weiss temperatures (S + 1)/S times as large as these classical ones. But the model's moments differ in size, and if the real spins do too, no such factor holds.", "The remaining notes are on the crystal's structure and ground state.", "Whether the kind of order is decided isn't given, since it didn't pass our checks.", "The crystal's relaxation began in space group P2_1/m with 12 atoms in the primitive cell, and didn't keep that symmetry.", "A non-collinear magnetic order, of which none was calculated, is likely to be lower.", "Calculated moments can open a gap as narrow as this crystal's in one that is really a metal, as r²SCAN's do in TaSe₂, though a real gap may also be wider."]}, "run_times": {"this_property": ["r²SCAN single point (24 atoms, 36 k-points, spin-polarised, light settings): 13 s on 16 vCPUs (Intel Xeon).", "r²SCAN single point with exchange couplings (24 atoms, 72 k-points, spin-polarised): 14 min on 16 vCPUs (Intel Xeon).", "UppASD, classical Heisenberg Monte Carlo temperature scan with the model's ground state (8 spins and 774 couplings per cell, supercells of some thousands of spins): 7.9 min on 2 vCPUs (AMD EPYC).", "Together these used 4.1 vCPU-hours."]}}